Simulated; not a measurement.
{"formula": "Tl2UF7", "space_group": "C2/c", "property": "band gap", "method": {"name": "HSE06, without phonons or spin–orbit coupling", "program": "dft", "known_error": "We have no test on such magnets, and in our tests on four magnetic dioxides of actinides HSE06 missed the measured gap by 0.3 eV on average."}, "notes": ["Spin–orbit coupling, which is left out, may narrow this gap.", "In our tests on 202 insulators with thallium, it took 0.15 eV off the gap in the median, and up to 1.0.", "HSE06's band edges were sought on its k-mesh, at points where the ground state's bands lie at or near their edges, and where its own levels pointed to a narrower gap. So a place that symmetry doesn't fix is usually taken from those bands, and is only rough.", "Coordinates of k are in the reciprocal axes of the conventional cell.", "The remaining notes are on the crystal's structure and ground state.", "The ground state's moments on uranium are the spins alone, without the orbital moments that spin–orbit coupling brings. The real moments on uranium, and their order, may be quite different, or they may vanish.", "r²SCAN+U can choose the wrong magnetic order, or give one to a crystal that really has none."], "caution": "The crystal's structure or ground state is in some doubt; see the notes after the results.", "structure": {"cell": {"a": 14.136, "b": 7.324, "c": 8.923, "beta": 129.04}, "sites": [["Tl", "8f", 0.173, 0.062, 0.2647], ["U", "4e", 0, 0.5718, 0.25], ["F", "4e", 0, 0.8647, 0.25], ["F", "8f", 0.078, 0.3715, 0.0413], ["F", "8f", 0.113, 0.3224, 0.4044], ["F", "8f", 0.171, 0.3671, 0.8251]], "relaxed_in": "r²SCAN+U (U = 1 eV on uranium)", "starting_structure": "a calculated one from the Alexandria database"}, "values": {"band_gap_eV": 3.66, "gap_type": "direct", "valence_top_at": "near k = (1, 0.29, −0.5)", "conduction_bottom_at": "near k = (1, 0.29, −0.5)", "least_direct_gap_eV": 3.66, "band_gap_with_spin_orbit_eV": null, "sizes_of_the_largest_moments_within_atomic_spheres_μB": {"U": 0.86}}, "ground_state": {"method": "r²SCAN+U", "program": "dft", "energy_above_hull_meV_per_atom": 0, "band_gap_eV": 2.11, "band_gap_with_spin_orbit_eV": 1.84, "magnetic_order": "antiferromagnetic", "kind_of_order_is_decided_in_this_method": false}, "notes_on_the_results": {"notes": ["The conduction bands are as low at a point near k = (0.44, 0, −0.33), to within 0.01 eV.", "HSE06 with spin–orbit coupling isn't set up here for magnets. The change that the coupling makes in r²SCAN+U would leave a gap of 3.38 eV, but what it does to this partly filled shell there needn't hold in HSE06.", "The remaining notes are on the crystal's structure and ground state.", "The crystal's relaxation moved far from the starting structure.", "The magnetic order is undecided, since the lowest states are too close to rank with confidence.", "The gap depends on the order: in r²SCAN+U and on the same k-points, another state, with a net moment of 1.0 μB per formula unit, has a gap that is 0.08 eV narrower."]}, "run_times": {"this_property": ["HSE06 single point with band energies, 2 runs (20 atoms, 3×3×3 k-mesh, bands at 7 k-points, spin-polarised): 4.4 to 11 min each on 16 vCPUs.", "PBEsol+U single point, 2 runs (20 atoms, 2×2×2 k-mesh, spin-polarised): 26 to 28 s each on 4 vCPUs (Intel Xeon).", "PBEsol+U search for the lowest filling of the orbitals (20 atoms, 2×2×2 k-mesh, spin-polarised, light settings): 1.9 min on 4 vCPUs (Intel Xeon).", "Together these used 4.4 vCPU-hours."]}}